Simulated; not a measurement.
{"formula": "Fe4CoB2P", "space_group": "I4/mcm", "property": "magnetocrystalline anisotropy and orbital moments", "method": {"name": "r²SCAN with spin–orbit coupling, in the projected form, by second variation, summed by tetrahedra, without the spins' canting", "program": "dft", "known_error": "On 20 ferromagnetic metals in our tests, given their measured structures and orders, it had the measured easy direction for 16 and the anisotropy constant within a factor of two for 10, but another order can reverse its sign. r²SCAN has no unique form for spins that can tilt. On 60 random magnets with small cells, in the DFT code but with smearing, older PAW data and coarser k-meshes, the spin–orbit part in its multicollinear form, which we trust less, differed from the projected form's by a median of 21%, and had the other sign for 6."}, "notes": ["The anisotropy field is 2K/M, the magnetic hardness is √(K/μ₀M²), and the bound on the energy product is for a coercivity as large as that field.", "The anisotropy is for 0 K, and includes the dipolar energy. We haven't tested the orbital moments against measurements.", "The remaining notes are on the crystal's structure and ground state.", "r²SCAN puts the magnetic metals Cr, Fe and Co too low in energy beside many of their compounds, so one that has been made can seem unstable, most of all where that element is among its competing phases.", "r²SCAN can give a metal moments that are too large, or that the real one lacks, and can choose the wrong order."], "values": {"anisotropy_constant_MJ_per_m3": 0.41, "anisotropy_energy_meV_per_magnetic_atom": 0.039, "easy_axis": "c", "direction_is_clear_of_the_k_point_error": true, "anisotropy_field_T": 0.71, "magnetic_hardness_parameter": 0.5, "bound_on_the_energy_product_kJ_per_m3": 413, "spin_magnetisation_T": 1.44, "orbital_moments_μB": {"spins along c": {"Fe": 0.048, "Co": 0.061, "B": -0.001, "P": -0.003}, "spins along a": {"Fe": 0.04, "Co": 0.07, "B": -0.002, "P": -0.001}}}, "measured": ["Measured on Fe4CoPB2 (alloy, tetragonal Cr5B3 type, I4/mcm): saturation moment per atom 0.8387 μB (5 K, SQUID magnetometry)."], "structure": {"cell": {"a": 5.398, "c": 10.39}, "sites": [["Fe", "16l", 0.1682, 0.6682, 0.14], ["Co", "4c", 0, 0, 0], ["B", "8h", 0.3794, 0.8794, 0], ["P", "4a", 0, 0, 0.25]], "relaxed_in": "r²SCAN", "starting_structure": "a calculated one from the Materials Project"}, "ground_state": {"method": "r²SCAN", "program": "dft", "energy_above_hull_meV_per_atom": 59, "magnetic_order": "ferromagnetic"}, "notes_on_the_results": {"notes": ["Spin–orbit coupling is added to the collinear state by second variation. In r²SCAN the spin moments within atomic spheres are Fe 2.11, Co 1.32, B −0.08, P −0.07 μB. The magnetic atoms are taken to be those of Fe and Co.", "The easy axis is c. Spins at right angles to it, along a, cost 0.0385 meV per magnetic atom more, so K = 0.41 MJ/m³, to within about 0.11 from the k-points and how they are summed.", "In meV per magnetic atom, the energy along a less that along c is made of +0.0192 from spin–orbit coupling in second variation with smearing, +0.0202 from removing the smearing and −0.0008 from the dipolar fields between the atoms (without a sample's shape). Half the change in each element's spin–orbit energy is Fe +0.0059, Co +0.0127, B +0.0000, P +0.0006. That splits what two elements cause together equally between them, and would add up to the first part if second order were exact. The shares leave out what removing the smearing adds, so they are at best a rough guide to which element causes the anisotropy.", "Orbital moments are means over a site's atoms, projected on orthogonalised (Löwdin) atomic orbitals, in second variation, and positive where parallel to the atom's spin.", "The dipolar part is summed over the spin density of the run without spin–orbit coupling. It leaves out each atom's field on itself, taking an atom to be all the points that lie nearest to it. With touching spheres as the atoms, it would be −0.0007 meV per magnetic atom, in place of −0.0008.", "In its projected form, r²SCAN sees the spin density only along the direction that is being tested, so a tilt of the spins away from that direction has no exchange field. Symmetry lets the spins cant when they lie along some of these directions. The projected form leaves out the energy of that canting, which can exceed the whole anisotropy, and reverse its sign.", "The finest k-mesh has 6,615 points. The directions' energies are summed on it by tetrahedra, which have no smearing but converge more slowly with the k-mesh. The density, the spin and orbital moments and the elements' shares have a Gaussian smearing of 0.1 eV. The PAW data and the cutoff, of 561 eV, are the defaults of the DFT code."]}, "run_times": {"this_property": ["r²SCAN single point (16 atoms, 245 k-points, spin-polarised): 31 s on 4 vCPUs (Intel Xeon).", "NumPy and SciPy, dipolar sum over the spin density: 10 s on 4 vCPUs (Intel Xeon).", "r²SCAN single point with force-theorem magnetic anisotropy, continued from the converged state, 2 runs (16 atoms, 245 k-points, spin-polarised): 5.0 min (1,960-point k-mesh for the non-self-consistent bands) and 10 min (6,615-point k-mesh for the non-self-consistent bands) on 4 vCPUs (Intel Xeon).", "Together these used 64 vCPU-minutes."]}}